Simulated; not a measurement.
{"formula": "Ba7B4Se13", "space_group": "C2/c", "property": "band gap under pressure", "method": {"name": "r²SCAN+rVV10, from cells of slightly less and more volume with the shape and atoms relaxed, at 0 K", "program": "dft", "known_error": "In our tests of r²SCAN on nine mostly stiff crystals without moments, the gap's dE/d ln V was on average 1.0 eV from the measured one and its dE/dP 7 meV per GPa, though a soft crystal's error per GPa can be many times that."}, "notes": ["The remaining notes are on the crystal's structure and ground state.", "The gap in r²SCAN+rVV10 is typically 20 to 30% too narrow, by our tests."], "values": {"gap_slope_with_pressure_meV_per_GPa": -63.9, "gap_slope_with_log_volume_eV": 2.11, "least_direct_gap_slope_with_log_volume_eV": 1.94, "hydrostatic_bulk_modulus_GPa": 33.1}, "structure": {"cell": {"a": 10.5, "b": 25.007, "c": 10.506, "beta": 90.13}, "sites": [["Ba", "4e", 0, 0.0035, 0.25], ["Ba", "4e", 0, 0.5063, 0.25], ["Ba", "4e", 0, 0.8329, 0.25], ["Ba", "8f", 0.1066, 0.3282, 0.0291], ["Ba", "8f", 0.2211, 0.1739, 0.3567], ["B", "8f", 0.0996, 0.1162, 0.0683], ["B", "8f", 0.1795, 0.3879, 0.3503], ["Se", "4e", 0, 0.7055, 0.25], ["Se", "8f", 0.0502, 0.0805, 0.5008], ["Se", "8f", 0.0968, 0.1954, 0.0627], ["Se", "8f", 0.0976, 0.4255, 0.4906], ["Se", "8f", 0.1861, 0.3083, 0.346], ["Se", "8f", 0.2401, 0.0784, 0.1502], ["Se", "8f", 0.2451, 0.424, 0.2]], "relaxed_in": "r²SCAN+rVV10", "starting_structure": "a measured one from the Crystallography Open Database"}, "ground_state": {"method": "r²SCAN+rVV10", "program": "dft", "energy_above_hull_meV_per_atom": 0, "band_gap_eV": 2.33, "magnetic_order": "none"}, "notes_on_the_results": {"notes": ["With 2% less and more volume (steps of 0.02 in ln V), and the shape and atoms relaxed, the pressure changes by +0.70 and −0.63 GPa, which is a bulk modulus of 33.1 GPa. Each 1% of volume changes a by 0.33%, b by 0.37% and c by 0.30%, and the angles too.", "The r²SCAN+rVV10 gap changes by −43 meV when squeezed and by +42 meV when stretched, so dE/d ln V is 2.11 eV and dE/dP is −63.9 meV per GPa.", "The least direct gap changes by −40 meV when squeezed and by +38 meV when stretched, so its dE/d ln V is 1.94 eV and its dE/dP is −58.7 meV per GPa."]}, "run_times": {"this_property": ["r²SCAN+rVV10 relaxation in a fixed cell, 7 runs (48 atoms, 36 k-points): from 62 s (3 steps) to 4.2 min (4 steps) on 16 vCPUs, summing to 16 min.", "r²SCAN+rVV10 single point with band energies, 3 runs (48 atoms, 12 k-points, bands at 20 k-points): 25 to 44 s each on 16 vCPUs, summing to 98 s.", "Together these used 4.6 vCPU-hours."]}}